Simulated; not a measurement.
{"formula": "Cu4AuSi", "space_group": "Imma", "property": "optical response and colour of a metal", "method": {"name": "r²SCAN", "program": "dft", "known_error": "In our tests on 21 metals, its reflectance near 633 nm missed the measured one by 4 percentage points in the median, but by 19 to 28 in copper, TiN and AuAl₂, and in an earlier test by 38 in VN."}, "notes": ["The spectrum is that of independent particles, without local fields or spin–orbit coupling. The free electrons' damping isn't calculated, but taken as 0.1 eV. The transitions between bands are smeared by 0.1 eV, and their lifetimes, which would smooth peaks and dips, are left out.", "A reflectance is a flat surface's at normal incidence, and the colour is that of its mirror reflection in daylight. They and ε are means over polarisations. The film is free-standing and has that mean ε, and the sunlight is AM1.5G. The sphere is far smaller than the wavelength, and a value for a range is a mean over photon energy.", "r²SCAN puts the filled d bands of Cu too high, so any transitions from them begin too low, in a true metal by some tenths of an eV.", "The lowest plasmon is taken as the first energy at which ε₁ rises through zero with an ε₂ under 2, or under 5 if that zero is sharp. The strongest peak of energy loss can lie far higher. Over 8 eV ε₁ often grazes zero, so the plasmon can be many eV wide, and another zero could have counted. Its energy hasn't been tested against measurement."], "values": {"unscreened_plasma_energy_of_free_electrons_eV": 6.95, "least_unscreened_plasma_energy_over_polarisations_eV": 5.89, "polarisation_of_plasmon_and_onset": "along a", "lowest_plasmon_eV": 14.38, "interband_onset_eV": null, "reflectance_percent": {"450 nm": 60, "550 nm": 68, "633 nm": 76, "650 nm": 77}, "permittivity_at_633_nm": {"ε1": -16, "ε2": 12}, "interband_ε2": {"0.5 eV": 98, "0.75 eV": 57, "1 eV": 46, "1.25 eV": 27, "1.5 eV": 19, "2 eV": 11, "3 eV": 7.7, "5 eV": 5.9}, "plasmonic_quality_−ε1/ε2_at_633_nm": 1.4, "colour_CIELAB": {"L*": 86, "a*": 2, "b*": 7, "C*": 7}, "sunlight_absorbed_by_an_opaque_piece_percent": 23, "daylight_through_a_10_nm_film_percent": 32, "width_of_hyperbolic_range_eV": 0.0, "absorption_of_a_small_sphere_in_water_um2_per_um3": {"400 to 700 nm": 20, "700 to 1350 nm": 2.3}, "mean_interband_ε2_from_800_to_2500_nm": 45}, "structure": {"cell": {"a": 4.363, "b": 15.892, "c": 4.433}, "sites": [["Cu", "8h", 0, 0.0784, 0.4695], ["Cu", "8h", 0, 0.155, 0.9656], ["Au", "4e", 0, 0.25, 0.4734], ["Si", "4a", 0, 0, 0]], "relaxed_in": "r²SCAN", "starting_structure": "a calculated one from the Alexandria database"}, "ground_state": {"method": "r²SCAN", "program": "dft", "energy_above_hull_meV_per_atom": 86, "magnetic_order": "none"}, "notes_on_the_results": {"notes": ["The free electrons' plasma energy is 6.95 eV (7.5 along a, 5.9 along b and 7.3 along c). The plasmon is given for light polarised along a, where the crystal conducts best. With the transitions between bands, the lowest plasmon lies at 14.38 eV, where that polarisation's ε₁ rises through zero and ε₂, with the free electrons' part, is 1.5.", "For light polarised along a, the ε₂ of the transitions between bands is already over 1 at 0.3 eV, the lowest energy that is looked at, so no onset is given. A clear window, in which it stays under 1 just above the plasmon, is looked for only where the plasmon lies under 5 eV.", "At 633 nm, by axis, ε is −20 + 13i along a, −9.1 + 8.6i along b and −20 + 14i along c. Depending on the polarisation, it reflects 80% along a, 68% along b and 79% along c, a contrast of 12 points.", "The absorption of a small sphere of it in water has no strong, clear peak between 0.5 and 5 eV, but rises to 75 μm² per μm³ by 5 eV. The sphere's plasmon needs ε₁ near −3.5 and a small ε₂.", "From 3.09 eV to 3.54 eV, ε₁ is negative for one polarisation and positive for another. But to count as hyperbolic it has to be larger in size than ε₂ in both, and no such range is 0.05 eV wide. Within that stretch it comes nearest at 3.32 eV, where ε is −4.3 + 6.9i along a, 1.7 + 11i along b and −4.5 + 7.0i along c."]}, "run_times": {"this_property": ["r²SCAN single point with independent-particle optics (12 atoms, 392 k-points, 196-point k-mesh for the optics, 151 bands, k·p interpolation between the k-points): 5.1 min on 4 vCPUs (Intel Xeon)."]}}